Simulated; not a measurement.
{"formula": "Ba3SrSi2", "space_group": "Pmc2_1", "property": "Raman spectrum", "method": {"name": "harmonic modes at Γ, from force constants, Born charges and Raman tensors by perturbation theory in r²SCAN, with Placzek's formula for a powder's areas at 532 nm and 300 K, off resonance", "program": "The DFT code, with our own scripts for the modes, their symmetries and their areas", "known_error": "In our tests on 40 insulators, half of 110 measured Raman lines were met within 1.4%, and nine in ten within 7%."}, "notes": ["Strongest means of largest area. Widths aren't calculated, and a narrow line may stand taller.", "Only a few kinds of bond are examined in naming a mode's motion, so it may also stretch others.", "Stability away from Γ wasn't calculated."], "caution": "Some of these results are doubtful; see the notes after them.", "values": {"lines_allowed_by_symmetry": 33, "strongest_line_cm-1": null, "strongest_line_percent_of_area": null, "strongest_line_efficiency_1e-9_per_cm_per_sr": null, "total_efficiency_1e-9_per_cm_per_sr": null, "lines": [{"frequency_cm-1": 39, "symmetry": "A2", "area_percent_of_strongest": null, "kinetic_energy_and_motion": "Ba 68%, Sr 21%"}, {"frequency_cm-1": 47, "symmetry": "B2", "area_percent_of_strongest": null, "kinetic_energy_and_motion": "Ba 83%"}, {"frequency_cm-1": 48, "symmetry": "A1", "area_percent_of_strongest": null, "kinetic_energy_and_motion": "Ba 54%, Sr 41%"}, {"frequency_cm-1": 51, "symmetry": "A1", "area_percent_of_strongest": null, "kinetic_energy_and_motion": "Ba 81%, Sr 15%"}, {"frequency_cm-1": 54, "symmetry": "B1", "area_percent_of_strongest": null, "kinetic_energy_and_motion": "Ba 64%, Sr 32%"}, {"frequency_cm-1": 58, "symmetry": "A1", "area_percent_of_strongest": null, "kinetic_energy_and_motion": "Ba 81%, Sr 17%"}, {"frequency_cm-1": 61, "symmetry": "B2", "area_percent_of_strongest": null, "kinetic_energy_and_motion": "Ba 78%, Sr 21%"}, {"frequency_cm-1": 62, "symmetry": "A2", "area_percent_of_strongest": null, "kinetic_energy_and_motion": "Ba 80%"}, {"frequency_cm-1": 73, "symmetry": "A2", "area_percent_of_strongest": null, "kinetic_energy_and_motion": "Ba 60%, Sr 38%"}, {"frequency_cm-1": 73, "symmetry": "A1", "area_percent_of_strongest": null, "kinetic_energy_and_motion": "Ba 96%"}, {"frequency_cm-1": 75, "symmetry": "B2", "area_percent_of_strongest": null, "kinetic_energy_and_motion": "Ba 97%"}, {"frequency_cm-1": 78, "symmetry": "B1", "area_percent_of_strongest": null, "kinetic_energy_and_motion": "Ba 85%"}, {"frequency_cm-1": 80, "symmetry": "A1", "area_percent_of_strongest": null, "kinetic_energy_and_motion": "Ba 57%, Sr 40%"}, {"frequency_cm-1": 80, "symmetry": "A2", "area_percent_of_strongest": null, "kinetic_energy_and_motion": "Ba 70%, Sr 27%"}, {"frequency_cm-1": 85, "symmetry": "B2", "area_percent_of_strongest": null, "kinetic_energy_and_motion": "Ba 94%"}, {"frequency_cm-1": 96, "symmetry": "B2", "area_percent_of_strongest": null, "kinetic_energy_and_motion": "Ba 87%"}, {"frequency_cm-1": 96, "symmetry": "A1", "area_percent_of_strongest": null, "kinetic_energy_and_motion": "Ba 86%"}, {"frequency_cm-1": 96, "symmetry": "B1", "area_percent_of_strongest": null, "kinetic_energy_and_motion": "Ba 48%, Sr 45%"}, {"frequency_cm-1": 100, "symmetry": "B2", "area_percent_of_strongest": null, "kinetic_energy_and_motion": "Sr 63%, Ba 34%"}, {"frequency_cm-1": 102, "symmetry": "A1", "area_percent_of_strongest": null, "kinetic_energy_and_motion": "Sr 51%, Ba 46%"}, {"frequency_cm-1": 112, "symmetry": "B2", "area_percent_of_strongest": null, "kinetic_energy_and_motion": "Sr 65%, Ba 34%"}, {"frequency_cm-1": 152, "symmetry": "B1", "area_percent_of_strongest": null, "kinetic_energy_and_motion": "Si 83%, Ba 17%; stretches Ba–Si"}, {"frequency_cm-1": 156, "symmetry": "A1", "area_percent_of_strongest": null, "kinetic_energy_and_motion": "Si 86%; stretches Ba–Si"}, {"frequency_cm-1": 157, "symmetry": "A2", "area_percent_of_strongest": null, "kinetic_energy_and_motion": "Si 85%; stretches Ba–Si and Sr–Si"}, {"frequency_cm-1": 166, "symmetry": "B2", "area_percent_of_strongest": null, "kinetic_energy_and_motion": "Si 91%; stretches Ba–Si"}, {"frequency_cm-1": 169, "symmetry": "A1", "area_percent_of_strongest": null, "kinetic_energy_and_motion": "Si 97%; stretches Ba–Si"}, {"frequency_cm-1": 169, "symmetry": "B1", "area_percent_of_strongest": null, "kinetic_energy_and_motion": "Si 88%; stretches Ba–Si"}, {"frequency_cm-1": 177, "symmetry": "A2", "area_percent_of_strongest": null, "kinetic_energy_and_motion": "Si 89%; stretches Ba–Si"}, {"frequency_cm-1": 185, "symmetry": "B2", "area_percent_of_strongest": null, "kinetic_energy_and_motion": "Si 91%; stretches Ba–Si"}, {"frequency_cm-1": 193, "symmetry": "A1", "area_percent_of_strongest": null, "kinetic_energy_and_motion": "Si 91%; stretches Ba–Si"}, {"frequency_cm-1": 194, "symmetry": "B2", "area_percent_of_strongest": null, "kinetic_energy_and_motion": "Si 96%; stretches Ba–Si"}, {"frequency_cm-1": 218, "symmetry": "B2", "area_percent_of_strongest": null, "kinetic_energy_and_motion": "Si 97%; stretches Ba–Si"}, {"frequency_cm-1": 221, "symmetry": "A1", "area_percent_of_strongest": null, "kinetic_energy_and_motion": "Si 96%; stretches Ba–Si"}], "optical_modes_by_where_symmetry_allows_them": {"Raman": "6A2", "Raman and infrared": "11A1 + 5B1 + 11B2"}, "mean_electronic_permittivity": 15.21}, "structure": {"cell": {"a": 5.372, "b": 10.114, "c": 8.278}, "sites": [["Ba", "2a", 0, 0.0798, 0], ["Ba", "2a", 0, 0.3345, 0.3673], ["Ba", "2b", 0.5, 0.1685, 0.6642], ["Sr", "2b", 0.5, 0.4166, 0.0308], ["Si", "2a", 0, 0.3514, 0.7741], ["Si", "2b", 0.5, 0.1528, 0.2586]], "relaxed_in": "r²SCAN", "starting_structure": "a calculated one from the Alexandria database"}, "ground_state": {"method": "r²SCAN", "program": "dft", "energy_above_hull_meV_per_atom": 34, "magnetic_order": "none"}, "notes_on_the_results": {"notes": ["In r²SCAN the least direct gap is only 0.41 eV, under our limit of 0.7 eV, below which a response of third order depends strongly on the gap, and may not be converged. So the lines' areas are unsettled, and nothing that rests on them counts as a value.", "Its lines under 50 cm⁻¹ aren't counted among the strongest, in the shares or in the efficiencies. They lie close to the laser's own line, and their areas go nearly as the inverse square of an unsure frequency. As calculated, and in percent of the strongest line above 50 cm⁻¹, those areas are 2 at 39, 11 at 47 and 39 at 48 cm⁻¹.", "By the unsettled areas, the line of largest area above 50 cm⁻¹, at 51 cm⁻¹ and of symmetry A1, has an efficiency of 18933 × 10⁻⁹ per cm and steradian, and 23% of the area of all the transverse lines above 50 cm⁻¹. Together, they have 83230 × 10⁻⁹ per cm and steradian.", "The line at 193 cm⁻¹ is 70% as strong as the strongest, so the calculation's error could make them change places.", "In the vibration at 51 cm⁻¹, with the largest move of an atom taken as 0.1 Å, the first-order changes of length include −0.03 to +0.05 Å for Ba–Si (3.27 to 3.51 Å long, and changing most at 3.51).", "For the three strongest lines above 50 cm⁻¹ by the unsettled areas, the sites with at least 15% of the kinetic energy are: Ba1 (60%), Ba3 (20%) and Sr (15%) in the A1 line at 51 cm⁻¹; Si2 (62%) and Si1 (29%) in the A1 line at 193 cm⁻¹; Sr (32%), Ba2 (23%), Ba1 (21%) and Ba3 (21%) in the B1 line at 54 cm⁻¹. An element's sites are numbered in the structure's order.", "With a least direct gap of only 0.41 eV in r²SCAN, the Raman strengths are rough, and in our test a gap of 1.2 eV gave ZnO the wrong strongest line. They grow fast as a gap narrows, so any error in the gap shows in them, and a laser of 2.33 eV that is near the real gap, or above it, gives other strengths, by resonance.", "Polar modes are given at their transverse frequencies, with only the Raman area that is scattered within about 15 cm⁻¹ of those. Their longitudinal and oblique waves scatter at other frequencies, up to 231 cm⁻¹, and are left out of the lines, the total and the shares.", "The remaining notes are on the crystal's structure and ground state.", "In r²SCAN, a gap as narrow as this crystal's is often half the real one, or less."]}, "run_times": {"this_property": ["r²SCAN DFPT Γ-point phonons, permittivity and Born charges with their ground state (12 atoms, 90 k-points, 350-point k-mesh for the density and further k-points of its own for the field's response): 5.8 min on 16 vCPUs (AMD EPYC).", "r²SCAN DFPT Raman tensors and χ⁽²⁾ with their ground state (12 atoms, 45 k-points, 576-point k-mesh for the density and further k-points of its own for the field's response): 31 min on 16 vCPUs (Intel Xeon).", "Together these used 9.9 vCPU-hours."]}}